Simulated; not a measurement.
{"formula": "MnRh2Cu", "space_group": "P4/mmm", "property": "optical response and colour of a metal", "method": {"name": "r²SCAN", "program": "dft", "known_error": "In our tests on 21 metals, its reflectance near 633 nm missed the measured one by 4 percentage points in the median, but by 19 to 28 in copper, TiN and AuAl₂, and in an earlier test by 38 in VN."}, "notes": ["The spectrum is that of independent particles, without local fields or spin–orbit coupling. The free electrons' damping isn't calculated, but taken as 0.1 eV. The transitions between bands are smeared by 0.1 eV, and their lifetimes, which would smooth peaks and dips, are left out.", "A reflectance is a flat surface's at normal incidence, and the colour is that of its mirror reflection in daylight. They and ε are means over polarisations. The film is free-standing and has that mean ε, and the sunlight is AM1.5G. The sphere is far smaller than the wavelength, and a value for a range is a mean over photon energy. The dip is the lowest clear local minimum from 390 to 750 nm, and its place is only rough.", "r²SCAN puts the filled d bands of Cu too high, so any transitions from them begin too low, in a true metal by some tenths of an eV. These are the figures of the magnetic order that is given, and can change much with that order. The plasma energy and colour can be far off if the moments are false.", "The lowest plasmon is taken as the first energy at which ε₁ rises through zero with an ε₂ under 2, or under 5 if that zero is sharp.", "The remaining notes are on the crystal's structure and ground state.", "r²SCAN can give a metal moments that are too large, or that the real one lacks, and can choose the wrong order."], "values": {"unscreened_plasma_energy_of_free_electrons_eV": 5.83, "least_unscreened_plasma_energy_over_polarisations_eV": 5.18, "polarisation_of_plasmon_and_onset": "across c", "lowest_plasmon_eV": null, "interband_onset_eV": null, "reflectance_percent": {"450 nm": 66, "550 nm": 63, "633 nm": 62, "650 nm": 62}, "permittivity_at_633_nm": {"ε1": -3.4, "ε2": 28}, "dip_in_reflectance": {"wavelength_nm": 610, "reflectance_percent": 62}, "interband_ε2": {"0.5 eV": 90, "0.75 eV": 53, "1 eV": 44, "1.25 eV": 34, "1.5 eV": 25, "2 eV": 28, "3 eV": 18, "5 eV": 5.8}, "plasmonic_quality_−ε1/ε2_at_633_nm": 0.12, "colour_CIELAB": {"L*": 83, "a*": 0, "b*": -2, "C*": 2}, "sunlight_absorbed_by_an_opaque_piece_percent": 31, "daylight_through_a_10_nm_film_percent": 15, "width_of_hyperbolic_range_eV": 0.0, "absorption_of_a_small_sphere_in_water_um2_per_um3": {"400 to 700 nm": 11, "700 to 1350 nm": 3.9}, "mean_interband_ε2_from_800_to_2500_nm": 46}, "structure": {"cell": {"a": 3.849, "c": 3.553}, "sites": [["Mn", "1a", 0, 0, 0], ["Rh", "2e", 0, 0.5, 0.5], ["Cu", "1c", 0.5, 0.5, 0]], "relaxed_in": "r²SCAN", "starting_structure": "a calculated one from the Alexandria database"}, "ground_state": {"method": "r²SCAN", "program": "dft", "energy_above_hull_meV_per_atom": 70, "magnetic_order": "ferromagnetic"}, "notes_on_the_results": {"notes": ["The free electrons' plasma energy is 5.83 eV (6.1 across c and 5.2 along c). The plasmon is given for light polarised across c, where the crystal conducts best. That polarisation's ε₁ first rises through zero at 8.72 eV, but with an ε₂ of 2.2 that is too damped to count as a plasmon. With such a loss a zero counts only if its width is under a fifth of its energy, and this one's width is 5.80 eV. That polarisation has no plasmon up to 24 eV.", "For light polarised across c, the ε₂ of the transitions between bands is already over 1 at 0.3 eV, the lowest energy that is looked at, so no onset is given.", "At 633 nm, by axis, ε is −6.4 + 23i across c and 2.7 + 37i along c.", "The absorption of a small sphere of it in water has no strong, clear peak between 0.5 and 5 eV, but rises to 91 μm² per μm³ by 5 eV. The sphere's plasmon needs ε₁ near −3.5 and a small ε₂.", "From 1.41 eV to 2.04 eV, ε₁ is negative for one polarisation and positive for another. But to count as hyperbolic it has to be larger in size than ε₂ in both, and no such range is 0.05 eV wide. Within that stretch it comes nearest at 1.56 eV, where ε is −15 + 25i across c and 5.8 + 31i along c.", "The remaining notes are on the crystal's structure and ground state.", "Another structure of this formula, one built by analogy with a form of VRh₂Cu, in space group Fm-3m, lies 7 meV per atom below the crystal."]}, "run_times": {"this_property": ["r²SCAN single point with independent-particle optics (4 atoms, 3,744 k-points, 1,872-point k-mesh for the optics, 71 bands, k·p interpolation between the k-points, spin-polarised): 2.4 min on 4 vCPUs (AMD EPYC)."]}}